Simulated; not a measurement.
{"formula": "ScCo4Ge2", "space_group": "P4_2/mnm", "property": "plasma frequency and Fermi velocity", "method": {"name": "r²SCAN", "program": "The DFT code and BoltzTraP2 26.3.1", "known_error": "In our tests on 28 metals, its plasma frequencies missed the measured ones by 13% in the median and were mostly too high, most of all in the magnets Fe and FeSn, at 1.7 and 2.6 times the measured."}, "notes": ["BoltzTraP2 interpolated the bands from 288 irreducible k-points. The sums over the Fermi surface are at 300 K, without spin–orbit coupling. The plasma frequency is Drude's, unscreened. All electrons are taken to have one mean free path λ, which isn't calculated. Correlations that make electrons heavier are left out.", "These are the figures of the magnetic order that is given, and can change much with that order.", "The remaining notes are on the crystal's structure and ground state.", "r²SCAN puts the magnetic metals Cr, Fe and Co too low in energy beside many of their compounds, so one that has been made can seem unstable, most of all where that element is among its competing phases.", "r²SCAN can give a metal moments that are too large, or that the real one lacks, and can choose the wrong order."], "values": {"plasma_frequency_eV": 3.31, "rms_fermi_velocity_1e5_m_per_s": 2.89, "resistivity_times_mean_free_path_1e-16_ohm_m2": 17.0, "lowest_plasma_frequency_eV": 2.88, "highest_plasma_frequency_eV": 4.02, "resistivity_times_mean_free_path_along_best_axis_1e-16_ohm_m2": 12.4, "resistivity_times_mean_free_path_along_worst_axis_1e-16_ohm_m2": 21.0, "spin_polarisation_of_current_percent": 73}, "structure": {"cell": {"a": 6.918, "c": 3.911}, "sites": [["Sc", "2a", 0, 0, 0], ["Co", "8i", 0.1433, 0.5988, 0], ["Ge", "4f", 0.2879, 0.2879, 0]], "relaxed_in": "r²SCAN", "starting_structure": "a calculated one from the Alexandria database"}, "ground_state": {"method": "r²SCAN", "program": "dft", "energy_above_hull_meV_per_atom": 49, "magnetic_order": "ferromagnetic"}, "notes_on_the_results": {"notes": ["The plasma frequency is 2.88 eV in the ab plane and 4.02 along c, with a root mean square of 3.31.", "The resistivity times λ is 21.0 × 10⁻¹⁶ Ω m² in the ab plane and 12.4 along c, with a harmonic mean of 17.0.", "The mean plasma frequency is 3.08 eV for the majority spin and 1.21 eV for the minority spin, which add in squares. In these sums the two spins have 0.22 and 0.45 states per eV and atom, with root-mean-square velocities of 4.71 and 1.28 × 10⁵ m/s. With one relaxation time, the current's spin polarisation is 73%, in favour of the majority spin."]}, "run_times": {"this_property": ["r²SCAN single point with band energies, 5 runs (14 atoms, 450 k-points, spin-polarised): from 23 s (bands at 54 k-points) to 45 s (bands at 320 k-points) on 16 vCPUs (AMD EPYC), summing to 2.9 min.", "BoltzTraP2, band interpolation and Boltzmann transport, 3 runs (14 atoms, 20 bands): from 8 s (54 irreducible k-points) to 12 s (288 irreducible k-points) on 4 vCPUs (AMD EPYC), summing to 28 s.", "Together these used 47 vCPU-minutes."]}}